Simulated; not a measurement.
{"formula": "YGaTeO6", "space_group": "P-31c", "property": "orbital make-up of the electronic states", "method": {"name": "r²SCAN, with Löwdin's projections of the states", "program": "our DFT code", "known_error": "In our tests on 61 crystals, our DFT code and VASP agreed within 0.05 eV on a centre and 1 point on a share nine times in ten, but another choice of orbitals often changes a share by 10 to 60% of itself, and typically moves a centre by 0.1 eV, or by 0.3 for an early metal's d and 0.7 for a metal's p."}, "notes": ["Our DFT code projects the states on free atoms' orbitals, made orthogonal by Löwdin's method, and our own script averages over energy, so counts and shares are approximate.", "A shell's centre is the mean energy of the middle 80% of its filled states, over all its element's atoms, and its marks are the means around their 10% and 90% points. Its count includes its share of the bonds, so a formally empty shell has one too.", "What a shell has below the lowest energy that is counted, as in the 2s bands of N, O and F, is left out, so its count can be short.", "Energies are from the valence-band top, and states are counted down to −12 eV, or −17 for Ga 4s and Te 5s. A shell may have gaps between its marks, so its centre is a mean and needn't be a level. Weight in a distant band can pull a mark far out, and the centre too.", "The shares of the highest filled and the lowest empty state are means over any states that are degenerate with them. Those within 0.3 eV can differ, since a flatter band nearby can outweigh that state.", "The rest of the states lies in shells that aren't named, such as most elements' outer s, or in no orbital, as between the atoms. At the lowest empty state it is so large that the named shells are a poor description. Most metals' empty p shells aren't projected on, so their neighbours' counts and shares take in part of that weight.", "The d shell of Y is wide enough to take in part of the neighbours' states, so its weight in the filled states can be too high.", "These states are calculated without spin–orbit coupling, which would split Te 5p.", "The remaining notes are on the crystal's structure and ground state.", "The gap in r²SCAN is typically 20 to 30% too narrow, by our tests."], "structure": {"cell": {"a": 5.101, "c": 9.781}, "sites": [["Y", "2b", 0, 0, 0], ["Ga", "2c", "1/3", "2/3", 0.25], ["Te", "2d", "2/3", "1/3", 0.25], ["O", "12i", 0.0085, 0.3665, 0.6402]], "relaxed_in": "r²SCAN", "starting_structure": "a calculated one from the Alexandria database"}, "values": {"filled_shells": {"Y 4d": {"electrons_per_atom": 1.0, "centre_eV": -2.59, "lower_mark_eV": -5.3, "upper_mark_eV": -0.7}, "Ga 4s": {"electrons_per_atom": 0.5, "centre_eV": -5.31, "lower_mark_eV": -7.6, "upper_mark_eV": -4.6}, "Ga 4p": {"electrons_per_atom": 0.7, "centre_eV": -3.35, "lower_mark_eV": -5.2, "upper_mark_eV": -1.7}, "Te 5s": {"electrons_per_atom": 0.7, "centre_eV": -8.82, "lower_mark_eV": -9.1, "upper_mark_eV": -8.5}, "Te 5p": {"electrons_per_atom": 1.2, "centre_eV": -4.87, "lower_mark_eV": -5.3, "upper_mark_eV": -3.5}, "O 2p": {"electrons_per_atom": 5.0, "centre_eV": -2.02, "lower_mark_eV": -5.1, "upper_mark_eV": -0.3}}, "shares_within_0.3_eV_of_the_valence_band_top_percent": {"O 2p": 97, "Y 4d": 1, "the rest": 2}, "shares_within_0.3_eV_of_the_conduction_band_bottom_percent": {"O 2p": 31, "Te 5s": 24, "Ga 4s": 7, "Y 4d": 1, "the rest": 37}, "shares_of_the_highest_filled_state_percent": {"O 2p": 98, "the rest": 2}, "shares_of_the_lowest_empty_state_percent": {"O 2p": 27, "Te 5s": 22, "Ga 4s": 8, "Y 4d": 1, "the rest": 43}}, "ground_state": {"method": "r²SCAN", "program": "our DFT code", "energy_above_hull_meV_per_atom": 0, "magnetic_order": "none"}, "run_times": {"this_property": ["Our DFT code, r²SCAN single point with density of states (18 atoms, 108 k-points, 1,014-point k-mesh for the density of states): 14 s on 16 vCPUs (AMD EPYC)."]}}